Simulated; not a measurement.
{"formula": "LaMo2F11", "space_group": "Ibam", "property": "band gap", "method": {"name": "HSE06, without phonons or spin–orbit coupling", "program": "dft", "known_error": "In our one test on a magnet of a 4d or 5d metal HSE06's gap was about 2 eV wider than the measured one, and in 44 magnetic insulators of 3d metals it missed by 0.7 eV on average."}, "notes": ["Excitations within a partly filled d shell can absorb light far below this gap.", "An atomic sphere holds only a third to three quarters of a 4d or 5d ion's spin.", "Coordinates of k are in the reciprocal axes of the conventional cell.", "The remaining notes are on the crystal's structure and ground state.", "The gap in r²SCAN+U may be too narrow, but a U on Mo or W can also open a gap in a crystal that is really a metal.", "r²SCAN+U can choose the wrong magnetic order, or give one to a crystal that really has none."], "structure": {"cell": {"a": 7.6, "b": 9.888, "c": 11.204}, "sites": [["La", "4a", 0, 0, 0.25], ["Mo", "8j", 0.1353, 0.3205, 0], ["F", "4d", 0.5, 0, 0], ["F", "8j", 0.1348, 0.7179, 0], ["F", "16k", 0.0953, 0.1922, 0.1345], ["F", "16k", 0.2416, 0.0725, 0.3752]], "relaxed_in": "r²SCAN+U (U = 2.7 eV on Mo)", "starting_structure": "a calculated one from the Alexandria database"}, "values": {"band_gap_eV": 2.88, "gap_type": "indirect", "valence_top_at": "zone-boundary point k = (0.5, 0, 0.5)", "conduction_bottom_at": "zone-boundary point k = (0, 0, 1)", "least_direct_gap_eV": 2.91, "least_direct_gap_at": "zone-boundary point k = (0, 0, 1)", "sizes_of_the_largest_moments_within_atomic_spheres_μB": {"Mo": 1.14}}, "ground_state": {"method": "r²SCAN+U", "program": "dft", "energy_above_hull_meV_per_atom": 8, "band_gap_eV": 2.63, "magnetic_order": "antiferromagnetic"}, "run_times": {"this_property": ["HSE06 single point with band energies, 2 runs (28 atoms, 3×3×3 k-mesh, bands at 6 k-points, spin-polarised): 2.2 to 2.5 min each on 16 vCPUs (AMD EPYC).", "PBEsol+U single point, 2 runs (28 atoms, 2×2×2 k-mesh, spin-polarised): 14 s each on 4 vCPUs (AMD EPYC).", "PBEsol+U search for the lowest filling of the orbitals (28 atoms, 2×2×2 k-mesh, spin-polarised, light settings): 2.9 min on 4 vCPUs (AMD EPYC).", "Together these used 87 vCPU-minutes."]}}